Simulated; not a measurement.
{"formula": "K2AgIn3Se6", "space_group": "C2/c", "property": "a calculation that gave no result", "of": "a U for most anions' p and metals' d shells, and the gap", "method": {"name": "ACBN0, starting from the crystal as relaxed in r²SCAN+rVV10", "program": "The DFT code for the ground state", "in_general": "ACBN0 gives most anions' p shells and most metals' filled or filling d shells a U, from their Hartree–Fock energy, self-consistently in PBEsol without spin–orbit coupling. Its orbitals aren't orthogonalised, which can change gaps by 1 eV. A magnet starts from its ground state's order, and its orbitals' states aren't searched. On 67 crystals, four magnetic, our tests missed measured gaps by 0.5 eV on average, and by up to 2.4. Our own scripts read the gaps from them."}, "notes": ["Its times may leave out other runs that it had begun."], "structure": {"cell": {"a": 11.674, "b": 11.668, "c": 21.268, "beta": 98.1}, "sites": [["K", "8f", 0.07, 0.1775, 0.0837], ["K", "8f", 0.1545, 0.4504, 0.4163], ["Ag", "4e", 0, 0.0628, 0.25], ["Ag", "4e", 0, 0.5667, 0.25], ["In", "8f", 0.0355, 0.1845, 0.8901], ["In", "8f", 0.2132, 0.4364, 0.6107], ["In", "8f", 0.247, 0.186, 0.75], ["Se", "8f", 0.046, 0.3345, 0.5375], ["Se", "8f", 0.0995, 0.4258, 0.1743], ["Se", "8f", 0.118, 0.0531, 0.6736], ["Se", "8f", 0.1396, 0.2018, 0.3262], ["Se", "8f", 0.1565, 0.0363, 0.9628], ["Se", "8f", 0.1563, 0.317, 0.8267]], "relaxed_in": "r²SCAN+rVV10", "starting_structure": "a calculated one from the Materials Project"}, "notes_on_the_results": {"notes": ["For this cell Octopus would need more memory than a run is given here."]}}